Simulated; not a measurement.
{"material": "monolayer GeSe on Mo(111)", "family": "contacts to monolayer semiconductors", "design": {"channel": "GeSe", "contact": "Mo", "face": "(111)"}, "system": "monolayer GeSe on Mo(111)", "channel": "GeSe", "contact": "Mo", "contact_structure": "bcc", "contact_face": "(111)", "method": "One unstrained sheet on a slab of the contact, relaxed in r²SCAN+rVV10 by our DFT code, with 0.1 eV of Gaussian smearing, from a structure that the learned potential PET-MAD had chosen and relaxed. The Fermi level and the electrostatic potential are from r²SCAN+rVV10 single points in our DFT code. The work of separation is from r²SCAN+rVV10 single points on the whole and its two parts, in our DFT code. The free sheet's HSE06 band edges, from our DFT code, with corrections for spin–orbit coupling and the k-mesh from r²SCAN+rVV10 in VASP 6.6.1 (our patched build), are placed by the electrostatic potential at the sheet's innermost atoms. The values are the cells' weighted mean.", "check_against_measurements": {"summary": "Against published spectra of 18 monolayers on clean conductors (such as those of Bruix et al.), hole barriers were 0.20 eV off (root mean square, and 0.64 at worst), and the change from one channel to another 0.13 eV off, while three monolayer transistors' electron barriers (Xing et al. and Liu et al.) were 0.16 to 0.63 eV under the calculated ones. The change from one contact to another is much less sure: in those spectra it was 0.23 eV off, no better than predicting no change (0.20), and in devices, mostly of thicker flakes that were calculated as one sheet, it was 0.34 eV off against 0.42, a gain that rests on one laboratory's series, with only 5 of 14 large calculated changes measured at half their size or more. One more measured contact gave no result, as its relaxation didn't settle. A later comparison, with one spectrum each of MoSSe, WSSe, PtTe₂, phosphorene, arsenene and PbI₂ (such as that of Sakano et al.), was worse: their hole barriers were 0.38 eV off (0.73 for phosphorene), and a change of channel 0.41 eV, against 0.73 for predicting none. Beyond those, only the dichalcogenides of Mo and W, PtSe₂, InSe and GaSe were compared. The other properties, the metallic compounds and most of the other contacts weren't.", "properties": {"electron barrier": {"bar": "missed, with an error of 0.23 eV in a change of contact in spectra, against 0.20 for predicting no change, though it met the bar in devices and, over all the spectra, for a change of channel", "least_change_taken_as_resolved": "0.45 eV"}, "hole barrier": {"bar": "missed, with an error of 0.23 eV in a change of contact in spectra, against 0.20 for predicting no change, though it met the bar in devices and, over all the spectra, for a change of channel", "least_change_taken_as_resolved": "0.45 eV"}}, "failed": {"a barrier's change between two contacts, against spectra": "an error in a change of 0.23 eV, against a bar of 0.40 and 0.20 for predicting no change, though it beat that against devices"}}, "limits": "This is an ideal, clean and static contact to an undoped sheet, unlike a metal that is evaporated straight onto one. The free sheet's edges are moved rigidly, which leaves out the contact's screening of the gap and the mixing of their states. Barriers read from transistors can be far lower. Only pure Fe, Co and Ni have spin, and no charge density wave is looked for, though a contact's free top layer can relax into one. The sheet can shift one thin slab's work function by up to about 0.3 eV.", "caution": "Some of these results are doubtful; see the notes after them.", "definitions": "The electron barrier is the sheet's conduction edge less the Fermi level, and the hole barrier the Fermi level less its valence edge. The spacing is between the two facing planes of atoms. Each element of the sheet's lower face counts as a plane of its own, and the spacing is to the mean height of whichever lies lower. The work of separation parts the two without letting either relax.", "free_sheet": {"structure": "puckered", "lattice_A": [3.768, 4.628], "ionisation_energy_eV": 5.114, "electron_affinity_eV": 3.244}, "values": {"electron_barrier_eV": 1.153, "hole_barrier_eV": 0.717, "work_function_of_slab_underside_eV": 4.103, "vacuum_level_change_on_adding_sheet_eV": 0.515, "rigid_work_of_separation_J_per_m2": 4.247, "spacing_between_outer_planes_A": 1.077}, "cells": [{"contact_thickness": "9 planes", "contact_strains": [0.0409, -0.0213], "area_A2": 34.88, "weight": 0.5, "values": {"electron_barrier_eV": 1.136, "hole_barrier_eV": 0.734, "work_function_of_slab_underside_eV": 3.998, "vacuum_level_change_on_adding_sheet_eV": 0.604, "rigid_work_of_separation_J_per_m2": 4.233, "spacing_between_outer_planes_A": 1.079}, "largest_force_eV_per_A": 0.016, "structure_from_learned_potential": {"cell_A": [[0.0, 4.628, 0.0], [-7.537, 0.0, 0.0], [0.0, 0.0, 25.693]], "symbols": ["Ge", "Ge", "Se", "Se", "Ge", "Ge", "Se", "Se", "Mo", "Mo", "Mo", "Mo", "Mo", "Mo", "Mo", "Mo", "Mo", "Mo", "Mo", "Mo", "Mo", "Mo", "Mo", "Mo", "Mo", "Mo"], "positions_A": [[-6.148, 2.472, 14.705], [-3.983, 4.898, 17.937], [-5.674, 3.218, 18.489], [-3.735, 4.703, 15.288], [-1.578, 2.959, 15.512], [-0.012, 4.792, 18.693], [-1.958, 3.269, 17.975], [0.065, 5.653, 16.247], [-3.654, 2.329, 13.985], [-0.007, -0.084, 13.98], [-5.05, 4.674, 13.095], [-1.23, 2.301, 13.001], [-6.28, 2.314, 12.138], [-2.512, 0.0, 12.138], [0.0, 0.0, 11.255], [-3.768, 2.314, 11.255], [-1.256, 2.314, 10.346], [-5.024, 4.628, 10.346], [-2.512, 0.0, 9.448], [-6.28, 2.314, 9.448], [-3.768, 2.314, 8.425], [0.0, 0.0, 8.425], [-5.024, 0.0, 7.715], [-1.256, 2.314, 7.715], [-6.28, 2.314, 7.0], [-2.512, 4.628, 7.0]]}, "structure_after_dft": {"cell_A": [[0.0, 4.628, 0.0], [-7.537, 0.0, 0.0], [0.0, 0.0, 25.693]], "symbols": ["Ge", "Ge", "Se", "Se", "Ge", "Ge", "Se", "Se", "Mo", "Mo", "Mo", "Mo", "Mo", "Mo", "Mo", "Mo", "Mo", "Mo", "Mo", "Mo", "Mo", "Mo", "Mo", "Mo", "Mo", "Mo"], "positions_A": [[-6.254, 2.468, 14.684], [-3.893, 4.701, 18.145], [-5.583, 2.99, 18.513], [-3.805, 4.846, 15.43], [-1.808, 3.404, 15.347], [0.066, 4.565, 18.654], [-1.886, 3.055, 17.808], [0.209, 5.588, 16.267], [-3.736, 2.337, 13.908], [-0.022, -0.011, 13.965], [-5.014, 4.666, 13.097], [-1.23, 2.284, 13.046], [-6.28, 2.314, 12.122], [-2.512, 0.0, 12.122], [0.0, 0.0, 11.27], [-3.768, 2.314, 11.27], [-1.256, 2.314, 10.308], [-5.024, 4.628, 10.308], [-2.512, 0.0, 9.447], [-6.28, 2.314, 9.447], [-3.768, 2.314, 8.413], [0.0, 0.0, 8.413], [-5.024, 0.0, 7.714], [-1.256, 2.314, 7.714], [-6.28, 2.314, 6.995], [-2.512, 4.628, 6.995]]}}, {"contact_thickness": "10 planes", "contact_strains": [0.0409, -0.0213], "area_A2": 34.88, "weight": 0.5, "values": {"electron_barrier_eV": 1.17, "hole_barrier_eV": 0.701, "work_function_of_slab_underside_eV": 4.208, "vacuum_level_change_on_adding_sheet_eV": 0.426, "rigid_work_of_separation_J_per_m2": 4.262, "spacing_between_outer_planes_A": 1.074}, "largest_force_eV_per_A": 0.019, "structure_from_learned_potential": {"cell_A": [[0.0, 4.628, 0.0], [-7.537, 0.0, 0.0], [0.0, 0.0, 26.588]], "symbols": ["Ge", "Ge", "Se", "Se", "Ge", "Ge", "Se", "Se", "Mo", "Mo", "Mo", "Mo", "Mo", "Mo", "Mo", "Mo", "Mo", "Mo", "Mo", "Mo", "Mo", "Mo", "Mo", "Mo", "Mo", "Mo", "Mo", "Mo"], "positions_A": [[-6.153, 2.471, 15.616], [-3.986, 4.92, 18.824], [-5.675, 3.243, 19.392], [-3.732, 4.704, 16.178], [-1.585, 2.973, 16.407], [-0.018, 4.813, 19.588], [-1.963, 3.286, 18.87], [0.053, 5.659, 17.14], [-3.662, 2.329, 14.873], [-0.002, -0.083, 14.866], [-5.045, 4.671, 13.982], [-1.223, 2.299, 13.897], [-6.28, 2.314, 13.042], [-2.512, 0.0, 13.042], [0.0, 0.0, 12.198], [-3.768, 2.314, 12.198], [-1.256, 2.314, 11.242], [-5.024, 4.628, 11.242], [-2.512, 0.0, 10.357], [-6.28, 2.314, 10.357], [-3.768, 2.314, 9.43], [0.0, 0.0, 9.43], [-5.024, 0.0, 8.427], [-1.256, 2.314, 8.427], [-6.28, 2.314, 7.712], [-2.512, 4.628, 7.712], [0.0, 0.0, 7.0], [-3.768, 2.314, 7.0]]}, "structure_after_dft": {"cell_A": [[0.0, 4.628, 0.0], [-7.537, 0.0, 0.0], [0.0, 0.0, 26.588]], "symbols": ["Ge", "Ge", "Se", "Se", "Ge", "Ge", "Se", "Se", "Mo", "Mo", "Mo", "Mo", "Mo", "Mo", "Mo", "Mo", "Mo", "Mo", "Mo", "Mo", "Mo", "Mo", "Mo", "Mo", "Mo", "Mo", "Mo", "Mo"], "positions_A": [[-6.25, 2.455, 15.566], [-3.882, 4.693, 19.037], [-5.582, 2.981, 19.39], [-3.813, 4.821, 16.321], [-1.811, 3.398, 16.227], [0.073, 4.551, 19.537], [-1.882, 3.04, 18.692], [0.196, 5.581, 17.143], [-3.729, 2.324, 14.796], [-0.015, -0.023, 14.848], [-5.004, 4.655, 13.958], [-1.229, 2.287, 13.919], [-6.28, 2.314, 13.021], [-2.512, 0.0, 13.021], [0.0, 0.0, 12.172], [-3.768, 2.314, 12.172], [-1.256, 2.314, 11.258], [-5.024, 4.628, 11.258], [-2.512, 0.0, 10.338], [-6.28, 2.314, 10.338], [-3.768, 2.314, 9.455], [0.0, 0.0, 9.455], [-5.024, 0.0, 8.443], [-1.256, 2.314, 8.443], [-6.28, 2.314, 7.719], [-2.512, 4.628, 7.719], [0.0, 0.0, 7.018], [-3.768, 2.314, 7.018]]}}], "notes_on_the_results": {"notes": ["in the first cell, the atoms of the sheet's two lowest planes lie from 0.75 to 2.33 Å over the contact's top plane, and the barriers are means over places that differ by up to 0.07 eV", "in the second cell, the atoms of the sheet's two lowest planes lie from 0.74 to 2.32 Å over the contact's top plane, and the barriers are means over places that differ by up to 0.08 eV", "a bond in the sheet has changed by over 10%, so the barriers only say where the free sheet's edges would lie"]}, "run_times": ["starting structure from the learned potential PET-MAD, 2 runs (26 to 28 atoms): 30 to 32 s each on 16 vCPUs (AMD EPYC, Intel Xeon).", "r²SCAN+rVV10 relaxation in our DFT code, 2 runs (26 to 28 atoms): 264 to 278 s each on 16 vCPUs (AMD EPYC).", "r²SCAN+rVV10 single point in our DFT code, 2 runs (26 to 28 atoms): 59 to 130 s each on 16 vCPUs (AMD EPYC).", "r²SCAN+rVV10 single points on the whole and its two parts in our DFT code, 2 runs (26 to 28 atoms): 51 to 69 s each on 16 vCPUs (AMD EPYC)."]}